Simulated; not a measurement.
{"formula": "Ba2CrSnO6", "space_group": "I4/mmm", "property": "a calculation that gave no result", "of": {"calculation": "the electrons' response", "settings": {"functional": "hse06"}}, "method": {"name": "the electrons' response in HSE06, for the crystal as relaxed in r²SCAN+U (U = 1 eV on Cr)", "program": "dft"}, "notes": ["The remaining notes are on the crystal's structure and ground state.", "r²SCAN+U can choose the wrong magnetic order, or give one to a crystal that really has none.", "With a U, an order of the d orbitals can distort a crystal far more than it really does."], "structure": {"cell": {"a": 5.667, "c": 8.144}, "sites": [["Ba", "4d", 0, 0.5, 0.25], ["Cr", "2a", 0, 0, 0], ["Sn", "2b", 0, 0, 0.5], ["O", "4e", 0, 0, 0.2486], ["O", "8h", 0.2392, 0.2392, 0]], "relaxed_in": "r²SCAN+U (U = 1 eV on Cr)", "starting_structure": "a calculated one from the Alexandria database"}, "ground_state": {"method": "r²SCAN+U", "program": "dft", "energy_above_hull_meV_per_atom": 78, "magnetic_order": "antiferromagnetic"}, "notes_on_the_results": {"notes": ["The hybrid's run starts from a semilocal one with whole bands filled, and that did not reach self-consistency, as can happen where it has no gap.", "The remaining notes are on the crystal's structure and ground state.", "The crystal's structure is within 0.1 Å of space group Fm-3m.", "The crystal's relaxation began in space group Fm-3m with 10 atoms in the primitive cell, and didn't keep that symmetry.", "In our tests on oxides of tetravalent or pentavalent Cr, so narrow a gap in r²SCAN with a U was typically a quarter of HSE06's. So it may be several times too narrow, though the only one that we could set against measurement was too wide."]}, "run_times": {"this_calculation": ["HSE06 single point (40 atoms, 16 k-points, spin-polarised): 2.0 h on 16 vCPUs (Intel Xeon).", "HSE06 DFPT permittivity and Born charges with their ground state, with its SCF unconverged, 2 runs (40 atoms, 16 k-points, spin-polarised): 8.0 to 15 min each on 32 vCPUs (Intel Xeon).", "Together these used 45 vCPU-hours."]}}